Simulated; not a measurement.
{"formula": "Ba3YSn2O9", "space_group": "P-3m1", "property": "plasma frequency and Fermi velocity", "method": {"name": "r²SCAN", "program": "The DFT code and BoltzTraP2 26.3.1", "known_error": "In our tests on 28 metals, its plasma frequencies missed the measured ones by 13% in the median and were mostly too high, most of all in the magnets Fe and FeSn, at 1.7 and 2.6 times the measured."}, "notes": ["BoltzTraP2 interpolated the bands from 306 irreducible k-points. The sums over the Fermi surface are at 300 K, without spin–orbit coupling. The plasma frequency is Drude's, unscreened. All electrons are taken to have one mean free path λ, which isn't calculated. Correlations that make electrons heavier are left out.", "These are the figures of the magnetic order that is given, and can change much with that order.", "The remaining notes are on the crystal's structure and ground state.", "r²SCAN can give a metal moments that are too large, or that the real one lacks, and can choose the wrong order."], "caution": "The crystal's structure or ground state is in some doubt; see the notes after the results.", "values": {"plasma_frequency_eV": 1.34, "rms_fermi_velocity_1e5_m_per_s": 1.67, "resistivity_times_mean_free_path_1e-16_ohm_m2": 48.9, "lowest_plasma_frequency_eV": 1.32, "highest_plasma_frequency_eV": 1.35, "resistivity_times_mean_free_path_along_best_axis_1e-16_ohm_m2": 48.5, "resistivity_times_mean_free_path_along_worst_axis_1e-16_ohm_m2": 49.8, "spin_polarisation_of_current_percent": -99}, "structure": {"cell": {"a": 5.97, "c": 7.335}, "sites": [["Ba", "1a", 0, 0, 0], ["Ba", "2d", "1/3", "2/3", 0.3319], ["Y", "1b", 0, 0, 0.5], ["Sn", "2d", "1/3", "2/3", 0.8382], ["O", "3e", 0.5, 0, 0], ["O", "6i", 0.1726, 0.8274, 0.6781]], "relaxed_in": "r²SCAN", "starting_structure": "a calculated one from the Alexandria database"}, "ground_state": {"method": "r²SCAN", "program": "dft", "energy_above_hull_meV_per_atom": 37, "magnetic_order": "ferromagnetic", "kind_of_order_is_decided_in_this_method": false}, "notes_on_the_results": {"notes": ["The plasma frequency is 1.35 eV in the ab plane and 1.32 along c, with a root mean square of 1.34.", "The resistivity times λ is 48.5 × 10⁻¹⁶ Ω m² in the ab plane and 49.8 along c, with a harmonic mean of 48.9.", "The mean plasma frequency is 0.08 eV for the majority spin and 1.34 eV for the minority spin, which add in squares. In these sums the two spins have 0.01 and 0.37 states per eV and atom, with root-mean-square velocities of 0.78 and 1.68 × 10⁵ m/s. With one relaxation time, the current's spin polarisation is 99%, in favour of the minority spin.", "The remaining notes are on the crystal's structure and ground state.", "The magnetic order is undecided, since the lowest states are too close to rank with confidence.", "The ground state's Fermi level lies about 0.2 eV below a gap of about 3.4 eV, with 1 hole between them for every 15 atoms. The crystal's carriers and moments are those of holes in its anions' p bands. A functional without exact exchange spreads such holes too far, and so can a hybrid on the same symmetric structure. A real crystal would probably trap them, on single anions or in bonds between two, and not be a magnetic metal."]}, "run_times": {"this_property": ["r²SCAN single point with band energies, 5 runs (15 atoms, 525 k-points, spin-polarised): from 21 s (bands at 55 k-points) to 38 s (bands at 320 k-points) on 16 vCPUs (AMD EPYC), summing to 2.6 min.", "BoltzTraP2, band interpolation and Boltzmann transport, 3 runs (15 atoms, 15 bands): from 5 s (55 irreducible k-points) to 6 s (101 irreducible k-points) on 4 vCPUs (AMD EPYC), summing to 16 s.", "Together these used 43 vCPU-minutes."]}}